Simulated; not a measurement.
{"formula": "SrRhV2O8", "space_group": "P-3m1", "property": "plasma frequency and Fermi velocity", "method": {"name": "r²SCAN", "program": "The DFT code and BoltzTraP2 26.3.1", "known_error": "In our tests on 28 metals, its plasma frequencies missed the measured ones by 13% in the median and were mostly too high, most of all in the magnets Fe and FeSn, at 1.7 and 2.6 times the measured."}, "notes": ["BoltzTraP2 interpolated the bands from 394 irreducible k-points. The sums over the Fermi surface are at 300 K, without spin–orbit coupling. The plasma frequency is Drude's, unscreened. All electrons are taken to have one mean free path λ, which isn't calculated. Correlations that make electrons heavier are left out.", "These are the figures of the magnetic order that is given, and can change much with that order.", "The remaining notes are on the crystal's structure and ground state.", "Without a U, r²SCAN can turn an insulating oxide or halide with moments into a metal.", "r²SCAN can give a metal moments that are too large, or that the real one lacks, and can choose the wrong order."], "caution": "The crystal's structure or ground state is in some doubt; see the notes after the results.", "structure": {"cell": {"a": 5.5, "c": 6.702}, "sites": [["Sr", "1a", 0, 0, 0], ["Rh", "1b", 0, 0, 0.5], ["V", "2d", "1/3", "2/3", 0.2446], ["O", "2d", "1/3", "2/3", 0.9998], ["O", "6i", 0.1599, 0.8401, 0.3194]], "relaxed_in": "r²SCAN", "starting_structure": "a calculated one from the Alexandria database"}, "values": {"plasma_frequency_eV": 1.0, "rms_fermi_velocity_1e5_m_per_s": 1.15, "resistivity_times_mean_free_path_1e-16_ohm_m2": 85.4, "lowest_plasma_frequency_eV": 0.39, "highest_plasma_frequency_eV": 1.19, "resistivity_times_mean_free_path_along_best_axis_1e-16_ohm_m2": 61.2, "resistivity_times_mean_free_path_along_worst_axis_1e-16_ohm_m2": 403, "spin_polarisation_of_current_percent": -100}, "ground_state": {"method": "r²SCAN", "program": "dft", "energy_above_hull_meV_per_atom": 92, "magnetic_order": "ferromagnetic", "kind_of_order_is_decided_in_this_method": false}, "notes_on_the_results": {"notes": ["The plasma frequency is 1.19 eV in the ab plane and 0.39 along c, with a root mean square of 1.00.", "The resistivity times λ is 61.2 × 10⁻¹⁶ Ω m² in the ab plane and 403 along c, with a harmonic mean of 85.4.", "The mean plasma frequency is 0.01 eV for the majority spin and 1.00 eV for the minority spin, which add in squares. In these sums the two spins have 0.00 and 0.42 states per eV and atom. With one relaxation time, the current's spin polarisation is 100%, in favour of the minority spin.", "The remaining notes are on the crystal's structure and ground state.", "The magnetic order is undecided, since the lowest states are too close to rank with confidence.", "The Rh ions lie on a symmetry axis and, by a rough count from the net moment, may have their d level partly filled. Uniform strains that split it led to no clearly lower state, but no run started from a Jahn–Teller distortion that alternates from ion to ion. So r²SCAN could have missed a gap that needs such a distortion, or an order of the orbitals or charges.", "The ground state's Fermi level lies about 0.4 eV below a gap of about 1.6 eV, with 1 hole between them for every 12 atoms.", "The ground state leaves out spin–orbit coupling, which is strong on Rh, and can change or remove the moments, and with them the order and any gap."]}, "run_times": {"this_property": ["r²SCAN single point with band energies, 5 runs (12 atoms, 486 k-points, spin-polarised): from 10 s (bands at 60 k-points) to 23 s (bands at 320 k-points) on 16 vCPUs (AMD EPYC), summing to 93 s.", "BoltzTraP2, band interpolation and Boltzmann transport, 3 runs (12 atoms, 6 bands): from 3 s (60 irreducible k-points) to 3 s (394 irreducible k-points) on 4 vCPUs (Intel Xeon), summing to 9 s.", "Together these used 25 vCPU-minutes."]}}